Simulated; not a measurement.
{"formula": "BaTiO3", "space_group": "Pm-3m", "property": "surface energy and band edges", "of": {"face": "(1 1 0)", "termination": "half a plane of O, with BaTiO at 1.41 Å beneath it as cut"}, "method": {"name": "r²SCAN on a slab, with HSE06 for the band edges that are marked so", "program": "dft", "known_error": "In our tests on ten faces, ionisation energies were on average 0.4 eV off in HSE06 and 0.8 in r²SCAN, and up to 1.1 and 1.7 too low (MgO), and seven faces' affinities 0.3 and 0.4 eV off on average, and up to 0.9 and 1.2; the surface energy is untested."}, "notes": ["The cut leaves half of one plane on each side, and a face that ends in a whole plane can have very different values.", "The cut breaks 26.6 Ba–O (2.82 Å) and 8.9 Ti–O (2.00 Å) bonds per nm², for the two new faces together.", "The slab is bare and stoichiometric. A learned potential (PET-OMat) chose its cut and starting positions, from which r²SCAN relaxed it, with its middle held. A reconstruction may have been missed.", "The remaining notes are on the crystal's structure and ground state.", "A measured crystal that otherwise matches it is reported with a distortion to a lower symmetry, which the calculated one lacks.", "The crystal lies 9 meV per atom above another structure of this formula, a measured one (COD 9016624) in space group R3m.", "A real form can lie above another if it is made at high pressure or temperature. DFT can also misrank two forms, as r²SCAN puts rutile above anatase, and hcp Co above bcc.", "The gap in r²SCAN is typically 20 to 30% too narrow, by our tests."], "caution": "Some of these results are doubtful; see the notes after them.", "values": {"surface_energy_J_per_m2": 1.11, "ionisation_energy_eV": 6.2, "electron_affinity_eV": 4.03, "ionisation_energy_hse06_eV": 6.92, "electron_affinity_hse06_eV": 3.69, "gap_at_face_eV": 2.17, "tensile_surface_stress_averaged_over_directions_N_per_m": -1.3, "outer_atoms_move_out_from_slab_middle_A": {"O": -0.22}}, "measured": ["Measured on BaTiO3 (P4mm): electron affinity 3.82 eV.", "Measured on BaTiO3 (phase not stated): electron affinity 3.82 eV (conduction band minimum relative to vacuum)."], "structure": {"cell": {"a": 3.994}, "sites": [["Ba", "1a", 0, 0, 0], ["Ti", "1b", 0.5, 0.5, 0.5], ["O", "3c", 0, 0.5, 0.5]], "relaxed_in": "r²SCAN", "starting_structure": "a calculated one from the Materials Project", "slab": {"atoms": 80, "thickness_A": 22.6, "surface_cell": {"a": 5.65, "b": 7.99, "gamma": 90.0}}}, "ground_state": {"method": "r²SCAN", "program": "dft", "energy_above_hull_meV_per_atom": 9, "magnetic_order": "none"}, "notes_on_the_results": {"notes": ["Relaxed in the learned potential, the crystal itself gains a little by distorting, which may have lowered this surface energy by up to 0.10 J/m².", "The surface stress isn't converged with thickness: a thinner slab gives -0.7 N/m."]}, "run_times": {"this_property": ["The learned potential PET-OMat, first guess at the structure, which DFT may not use (5 atoms): 10 s on 4 vCPUs (Intel Xeon).", "The learned potential PET-OMat, screening and relaxations of candidate slabs, 3 runs (at most 128 atoms): from 41 s (1 face) to 3.1 min (7 faces) on 16 vCPUs (AMD EPYC), summing to 4.9 min.", "r²SCAN relaxation in a fixed cell, 7 runs (cell with vacuum): from 51 s (30 atoms, 36 k-points, 6 steps) to 6.5 min (60 atoms, 15 k-points, 16 steps) on 16 vCPUs (AMD EPYC), summing to 19 min.", "r²SCAN relaxation in a fixed cell (20 atoms, 25 k-points, cell with vacuum, 5 steps): 46 s on 4 vCPUs (AMD EPYC).", "r²SCAN single point, 14 runs: from 3 s (5 atoms, 252 k-points) to 2.2 min (40 atoms, 18 k-points, cell with vacuum) on 4 vCPUs (AMD EPYC), summing to 8.8 min.", "r²SCAN single point, 4 runs (cell with vacuum): from 25 s (55 atoms, 12 k-points) to 76 s (60 atoms, 12 k-points) on 16 vCPUs, summing to 3.0 min.", "r²SCAN single point with band energies, 4 runs (cell with vacuum): from 41 s (30 atoms, 64 k-points, bands at 23 k-points) to 3.0 min (60 atoms, 18 k-points, bands at 26 k-points) on 16 vCPUs (AMD EPYC), summing to 7.6 min.", "r²SCAN single point with band energies, 2 runs (5 atoms, bands at 1 k-point): 1 s (108 k-points) and 2 s (128 k-points) on 4 vCPUs (AMD EPYC).", "HSE06 single point, 5 runs: from 11 s (5 atoms, 128 k-points) to 12 min (60 atoms, 6 k-points, cell with vacuum) on 16 vCPUs (AMD EPYC), summing to 25 min.", "Together these used 17 vCPU-hours.", "These runs were for 4 cuts of its faces together."]}}